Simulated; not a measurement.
{"formula": "Y6Rh5Ag", "space_group": "Immm", "property": "Bader charges", "method": {"name": "r²SCAN, with Bader's analysis of the density", "program": "our DFT code", "known_error": "In our tests on over 100 crystals, our DFT code's and VASP's mean charges of an element differed by 0.01 e in the median, and by about 0.3 e at most, in perchlorates, where our DFT code's match a calculation with all the electrons."}, "notes": ["Sites are numbered by element in the order of the structure's list, and are given only where an element's atoms differ by 0.05 e or more.", "A Bader charge is not an oxidation state: in a salt it's usually smaller, and in an alloy it also counts how the atoms share the space.", "Our own script averages the atoms' charges, and gives any maximum of the density on a bond between two like atoms of a non-metal or metalloid to those atoms.", "Electrons between the atoms, as in an electride, count as an atom's unless the density has a maximum there."], "structure": {"cell": {"a": 4.883, "b": 6.865, "c": 14.685}, "sites": [["Y", "4g", 0, 0.2415, 0], ["Y", "8l", 0, 0.2537, 0.3298], ["Rh", "2b", 0, 0.5, 0.5], ["Rh", "4i", 0, 0, 0.1662], ["Rh", "4j", 0.5, 0, 0.3342], ["Ag", "2c", 0.5, 0.5, 0]], "relaxed_in": "r²SCAN", "starting_structure": "a calculated one from the Alexandria database"}, "values": {"mean_charges_e": {"Y": 1.61, "Rh": -1.7, "Ag": -1.15}, "charges_of_unlike_sites_e": {"Rh1": -1.74, "Rh2": -1.66, "Rh3": -1.73}, "mean_basin_volumes_Å3": {"Y": 14.9, "Rh": 26.4, "Ag": 24.7}}, "ground_state": {"method": "r²SCAN", "program": "our DFT code", "energy_above_hull_meV_per_atom": 13, "magnetic_order": "none"}, "run_times": {"this_property": ["Our DFT code, r²SCAN single point with Bader charges (12 atoms, 432 k-points): 16 s on 16 vCPUs (Intel Xeon)."]}}